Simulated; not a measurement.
{"formula": "V2CoIr9", "space_group": "P4/mmm", "property": "magnetocrystalline anisotropy and orbital moments", "method": {"name": "r²SCAN with spin–orbit coupling, in the projected form, by second variation, summed by tetrahedra", "program": "dft", "known_error": "On 20 ferromagnetic metals in our tests, given their measured structures and orders, it had the measured easy direction for 16 and the anisotropy constant within a factor of two for 10, but another order can reverse its sign. r²SCAN has no unique form for spins that can tilt. On 60 random magnets with small cells, in the DFT code but with smearing, older PAW data and coarser k-meshes, the spin–orbit part in its multicollinear form, which we trust less, differed from the projected form's by a median of 21%, and had the other sign for 6. In the projected form, second variation came within 10% of self-consistent runs for 56 of the 58 of those that had both."}, "notes": ["In the calculated order, spins are parallel out to 10.75 Å, and opposed in 1/3 of the Co–Co pairs at 11.41 Å and in half at 12.03 Å. The real crystal's pattern can be another.", "With so heavy an element, second variation can be a third off a self-consistent result.", "The anisotropy is for 0 K, and includes the dipolar energy. We haven't tested the orbital moments against measurements.", "An element's sites are numbered as they come in the structure.", "The remaining notes are on the crystal's structure and ground state.", "r²SCAN puts the magnetic metals Cr, Fe and Co too low in energy beside many of their compounds, so one that has been made can seem unstable, most of all where that element is among its competing phases.", "r²SCAN can give a metal moments that are too large, or that the real one lacks, and can choose the wrong order."], "structure": {"cell": {"a": 3.802, "c": 11.411}, "sites": [["V", "2g", 0, 0, 0.3295], ["Co", "1a", 0, 0, 0], ["Ir", "1c", 0.5, 0.5, 0], ["Ir", "2e", 0, 0.5, 0.5], ["Ir", "2h", 0.5, 0.5, 0.3338], ["Ir", "4i", 0, 0.5, 0.1686]], "relaxed_in": "r²SCAN", "starting_structure": "a calculated one from the Alexandria database"}, "values": {"anisotropy_constant_MJ_per_m3": -2.16, "anisotropy_energy_meV_per_magnetic_atom": -2.2, "easy_plane_at_right_angles_to": "c", "direction_is_clear_of_the_k_point_error": true, "orbital_moments_μB": {"spins along c": {"V": -0.006, "Co": 0.098, "Ir1": 0.043, "Ir3": 0.008, "Ir4": 0.017}, "spins along a": {"V": 0.011, "Co": 0.087, "Ir1": 0.024, "Ir3": 0.006, "Ir4": 0.015}}}, "ground_state": {"method": "r²SCAN", "program": "dft", "energy_above_hull_meV_per_atom": 23, "magnetic_order": "antiferromagnetic"}, "notes_on_the_results": {"notes": ["Spin–orbit coupling is added to the collinear state by second variation. In r²SCAN the spin moments within atomic spheres are V ±0.06, Co ±2.13, Ir1 ±0.27, Ir3 ±0.04, Ir4 ±0.13 μB.", "The spins lie in the plane at right angles to c. Along c they cost 2.22 meV per magnetic atom more, so K = −2.16 MJ/m³, to within about 0.16 from the k-points and how they are summed.", "In meV per magnetic atom, the energy along a less that along c is made of −1.99 from spin–orbit coupling in second variation with smearing, −0.19 from removing the smearing and −0.05 from the dipolar fields between the atoms (without a sample's shape). Half the change in each element's spin–orbit energy is V +0.03, Co +0.33, Ir −2.38. That splits what two elements cause together equally between them, and would add up to the first part if second order were exact.", "Orbital moments are means over a site's atoms, projected on orthogonalised (Löwdin) atomic orbitals, in second variation, and positive where parallel to the atom's spin.", "The dipolar part is summed over the spin density of the run without spin–orbit coupling. It leaves out each atom's field on itself, taking an atom to be all the points that lie nearest to it.", "In its projected form, r²SCAN sees the spin density only along the direction that is being tested, so a tilt of the spins away from that direction has no exchange field.", "The finest k-mesh has 4,374 points. The directions' energies are summed on it by tetrahedra, which have no smearing but converge more slowly with the k-mesh. The density, the spin and orbital moments and the elements' shares have a Gaussian smearing of 0.1 eV. The PAW data and the cutoff, of 627 eV, are the defaults of the DFT code."]}, "run_times": {"this_property": ["r²SCAN single point (24 atoms, 162 k-points, spin-polarised): 57 s on 8 vCPUs (Intel Xeon).", "NumPy and SciPy, dipolar sum over the spin density: 14 s on 8 vCPUs (Intel Xeon).", "r²SCAN single point with force-theorem magnetic anisotropy, continued from the converged state, 3 runs (24 atoms, 162 k-points, spin-polarised): from 2.7 min to 20 min (4,374-point k-mesh for the non-self-consistent bands) on 8 vCPUs (Intel Xeon), summing to 31 min.", "Together these used 4.3 vCPU-hours."]}}